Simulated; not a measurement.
{"formula": "TiS2", "space_group": "R-3m", "property": "pair of antisites", "of": {"defect": "S and Ti on each other's sites", "ends_as": "another defect, in which an exchanged atom lies far from the site that it was given", "charge": 0}, "method": {"name": "r²SCAN+rVV10 supercell, relaxed in a fixed cell", "program": "dft", "known_error": "It wasn't checked against measurement; in seven tests a larger cell changed it by up to 0.34 eV, and may change it by more where the two atoms aren't neighbours or leave their sites."}, "notes": ["Two nearby atoms of unlike elements, from among S and Ti, were exchanged in a supercell of 75 atoms that repeats every 11.7 Å, and all atoms were relaxed in the fixed cell.", "This functional tends to spread electrons that may really be localised, with a distortion and a deep level, and no starting structure was made to localise one.", "Only the neutral defect was calculated, though in a crystal with a gap a charged one may cost less."], "caution": "The crystal's structure or ground state is in some doubt; see the notes after the results.", "values": {"energy_to_exchange_two_nearby_atoms_eV": 5.36}, "structure": {"cell": {"a": 3.41, "c": 18.91}, "sites": [["Ti", "3a", 0, 0, 0], ["S", "6c", 0, 0, 0.4076]], "relaxed_in": "r²SCAN+rVV10", "starting_structure": "a calculated one from the Materials Project"}, "ground_state": {"method": "r²SCAN+rVV10", "program": "dft", "energy_above_hull_meV_per_atom": 27, "magnetic_order": "none"}, "notes_on_the_results": {"notes": ["The cheapest pair that stays exchanged is S–Ti (4.18 Å), whose exchange takes 5.36 eV.", "The exchanged Ti ends 2.9 Å from the site that it was given, so the energy is that of what the swap turns into, and not of a plain pair of antisites. The distances that shorten by 0.4 Å or more, to under 3.6 Å, are 2 S–Ti from 4.88 to 2.47 Å, 3 S–Ti from 3.44 to 2.51 Å and 1 Ti–Ti from 5.28 to 3.12 Å. One Ti atom moves by 2.9 Å.", "The exchanged atoms' moments: Ti +1.0 μB, against +0.0 on its own site. Each is counted in a sphere whose size follows the atom's shortest bond, so part of a change can come from that. It has a moment of 4.69 μB. This cell's electrons don't divide between the spins in whole numbers, as a lone defect's would, so its moment is unsure. The crystal's gap in r²SCAN+rVV10 is 0.16 eV, and the swap leaves 4.0 electrons in the conduction band or near it. Electrons or holes crowd the band of so small a cell, and an estimate of that, 0.12 eV, has been taken off the energy. Even so, the swap's energy can lie 0.5 eV from a lone one's.", "A learned potential (PET-OMat) gave DFT its first guess. It also pushed the atoms around this pair to look for other minima, and the lowest that it reached in that way led DFT to a higher form. Also relaxed: S–Ti (4.18 Å) from a pushed guess, 0.23 eV higher. S–Ti (2.42 Å) doesn't count, since on relaxing one of the two atoms goes back to its own site. The relaxation kept any symmetry that the pair has, which may be all that stops its atoms from going back.", "The remaining notes are on the crystal's structure and ground state.", "The crystal's relaxation moved far from the starting structure.", "The crystal lies 27 meV per atom above another structure of this formula, one from the Materials Project in space group P-3m1.", "In r²SCAN+rVV10, a gap as narrow as this crystal's is often half the real one, or less."]}, "run_times": {"this_property": ["The learned potential PET-OMat, relaxations of a supercell with an antisite pair, 2 runs (75 atoms, 1 defect position): 39 to 67 s each on 16 vCPUs (Intel Xeon).", "r²SCAN+rVV10 relaxation in a fixed cell, 6 runs (75 atoms, 2×2×2 k-mesh): from 42 s (5 steps) to 4.1 min (20 steps) on 16 vCPUs (AMD EPYC), summing to 13 min.", "r²SCAN+rVV10 single point, 5 runs (75 atoms, spin-polarised): from 36 s (2×2×2 k-mesh) to 3.5 min (32 k-points) on 16 vCPUs (AMD EPYC), summing to 7.7 min.", "r²SCAN+rVV10 single point, 2 runs (3 atoms): 4 s (200 k-points) and 5 s (800 k-points) on 4 vCPUs (AMD EPYC).", "Together these used 5.9 vCPU-hours.", "Its runs, timed or not, include those on the perfect crystal."]}}